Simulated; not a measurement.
{"formula": "Yb2GaPO6", "space_group": "I4/m", "property": "a calculation that gave no result", "of": {"calculation": "harmonic phonons", "settings": {"functional": "r2SCAN", "listed": true}}, "method": {"name": "harmonic phonons, for the crystal as relaxed in r²SCAN", "program": "dft"}, "notes": ["The remaining notes are on the crystal's structure and ground state.", "r²SCAN binds trivalent Yb too weakly, by about 0.6 eV for each Yb atom beyond its usual error, and divalent YbCl₂ by 0.4, in our tests against measurement.", "r²SCAN can give a metal moments that are too large, or that the real one lacks, and can choose the wrong order."], "caution": "The crystal's structure or ground state is in some doubt; see the notes after the results.", "structure": {"cell": {"a": 5.195, "c": 7.534}, "sites": [["Yb", "4d", 0, 0.5, 0.25], ["Ga", "2a", 0, 0, 0], ["P", "2b", 0, 0, 0.5], ["O", "4e", 0, 0, 0.2676], ["O", "8h", 0.2244, 0.311, 0]], "relaxed_in": "r²SCAN", "starting_structure": "a calculated one from the Alexandria database"}, "ground_state": {"method": "r²SCAN", "program": "dft", "energy_above_hull_meV_per_atom": 365, "magnetic_order": "ferromagnetic", "kind_of_order_is_decided_in_this_method": false}, "notes_on_the_results": {"notes": ["It was stopped before it finished.", "The remaining notes are on the crystal's structure and ground state.", "The magnetic order is undecided, since no order with opposed spins was tried.", "r²SCAN puts ytterbium's filled 4f states too high, which often closes a gap, and then makes its magnetic order unreliable. In that functional the crystal's electrons nearly fill whole bands, so the real one may well be a semiconductor.", "Spin–orbit coupling takes the ground state's density of states at the Fermi level from 0.75 to 1.37 per eV per atom. So large a change may come from a sharp peak, and is then unreliable.", "Its moment on Yb probably comes from its 4f states lying too high, since divalent Yb has none."]}, "run_times": {"this_calculation": ["r²SCAN single point, 21 runs (spin-polarised): from 28 s (10 atoms, 576 k-points) to 30 min (20 atoms, 768 k-points) on 16 vCPUs (Intel Xeon), summing to 3.0 h.", "r²SCAN single point, 71 runs (spin-polarised): from 6.5 min (10 atoms, 1,536 k-points) to 45 min (20 atoms, 768 k-points) on 32 vCPUs (Intel Xeon), summing to 23 h.", "r²SCAN single point, with its SCF unconverged, 17 runs (20 atoms, spin-polarised): from 10 min (288 k-points) to 38 min (768 k-points) on 16 vCPUs (Intel Xeon), summing to 6.5 h.", "Together these used 874 vCPU-hours."]}}